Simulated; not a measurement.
{"title": "Si₃H₈(g) + H* → SiH₃* + Si₂H₆(g), at a surface Ge atom on H-covered Ge(001)-2×1", "sort": "exchange with a surface group", "process": "epitaxy on Ge from the vapour, or its doping, pretreatment or contamination", "equation": "Si₃H₈(g) + H* → SiH₃* + Si₂H₆(g)", "surface": "H-covered Ge(001)-2×1: rows of dimers, eight to a cell. Each dangling bond bears H. The site is a surface Ge atom. In the equation, * marks a group on the surface.", "molecules": ["trisilane"], "series": [{"series": "exchange with a surface group, as the crystal changes (reaction: Si₃H₈(g) + H* → SiH₃* + Si₂H₆(g); face: (001)-2×1; cover of the other sites: H)", "what_changes": "the crystal", "here": "Ge, at a surface Ge atom"}, {"series": "exchange with a surface group, as the reaction changes (crystal: Ge; face: (001)-2×1; cover of the other sites: H; at a surface Ge atom)", "what_changes": "the reaction", "here": "Si₃H₈(g) + H* → SiH₃* + Si₂H₆(g)"}, {"series": "exchange with a surface group, as the face changes (reaction: Si₃H₈(g) + H* → SiH₃* + Si₂H₆(g); crystal: Ge; cover of the other sites: H; at a surface Ge atom)", "what_changes": "the face", "here": "(001)-2×1"}, {"series": "exchange with a surface group, as the site's atoms change (reaction: Si₃H₈(g) + H* → SiH₃* + Si₂H₆(g); crystal: Ge; face: (001)-2×1; cover of the other sites: H)", "what_changes": "the site's atoms", "here": "at a surface Ge atom"}], "method": {"slab": "The slab has 7 atomic layers, and was built at the bulk's r²SCAN+rVV10 lattice constants. Its lowest two layers are held, as is the underside's ending of H. The top's reconstruction and cover were chosen, and weren't tested against others. For this record DFT relaxed all but the 64 held atoms of the slab's 160 (Ge₁₁₂H₄₈), in a periodic cell of 16.00 by 16.00 Å at 90° (2.56 nm²) that is 27.5 Å high.", "dft": "Plane-wave PAW DFT in our DFT code, with a cutoff of 510 eV (around which the plane waves fade out), the single k-point (0.25, 0.25), Gaussian smearing of 0.02 eV and a dipole correction. Each gas is one molecule in a box, at the same cutoff. Structures were converged on r²SCAN+rVV10's own forces, to 0.03 eV/Å unless a doubt says otherwise, by our optimiser, in which a learned potential only chooses the next point. Each energy is then a single point with a search for lower electronic states, magnetic ones included. The values in HSE06-D3(BJ), rev-vdW-DF2, RPBE and ωB97M-V are such single points on r²SCAN+rVV10's structures, and not those methods' own minima or saddles. RPBE has no dispersion term, so can put a state that dispersion binds, as it does a large adsorbed molecule, far too high.", "search": "Paths were searched with the potential PET-MAD (PET-MAD-S 1.6, learned from r²SCAN without spin), with D3(BJ) added. From 2 choices of reacting atoms it relaxed 112 poses with the bonds half made, tried to climb from 17 of them to saddles, and drove the bonds from 26 other starts, and found 4 paths, repeats included. The choices were of these sorts: the two bonds swap partners; the molecule's Si atom gives one of its own H atoms to the leaving group, and takes the surface's. 3 of the lowest paths were then tried in DFT. The record gives one that runs downhill from the gas if there is one, and otherwise the lowest, preferring those without side reactions. Each saddle has a negative curvature in DFT, and was followed down on both sides. A lower path, or another reaction altogether, may exist. Any barrier between the gas and the path's start wasn't searched for in DFT.", "clusters": "A value “on a cluster” is the slab's in ωB97M-V, plus the named method's less ωB97M-V's on H18Ge4Si3, which is cut from each structure around the reacting atoms, with H on its 8 cut bonds. A gas is its own cluster. Those runs are our DFT code's, all-electron and scalar-relativistic, with the functionals in x2c-TZVPPall with added diffuse functions, and with no counterpoise correction. CCSD(T) is on restricted Hartree–Fock orbitals, with a frozen core and frozen natural orbitals, in x2c-TZVPPall, and MP2 adds the step to x2c-QZVPPall with diffuse functions, without extrapolating. Whatever the cluster leaves out, such as most of a molecule's binding by dispersion, stays the hybrid's. As a test of the cut, the change from r²SCAN+rVV10 to ωB97M-V in the barrier differs by 0.04 eV between cluster and slab, or 2% of that value.", "zero_point_terms": "They are harmonic, from the vibrations of 17 atoms at and around the reacting bonds, with all the others held. Each is for r²SCAN+rVV10's own states, and needn't suit a method whose value is between others.", "warnings": "The optimiser's points go through the program's interface for dynamics, which can warn of a trajectory's energy whenever the search jumps to an unrelated structure. A real change of electronic state at a given structure shows against its single point, and is then listed as a doubt."}, "known_errors": ["This sort of step hasn't been checked against measurements. Where 17 of our saddles' energies from the gas were set against experiments, mostly for small molecules on silicon and metals, r²SCAN+rVV10 was off by 0.38 eV on average (70% of their mean size), and too low in 16. On the same structures the error was 0.30 eV (55%) in rev-vdW-DF2, 0.28 eV (51%) in RPBE.", "In 94 random steps of this kind, a second search with two to four times the tries found a path more than 0.1 eV lower, or one with no barrier, in 6, where barriers averaged 1.0 eV. Six slower ones hadn't ended, and neither search can find a mechanism that wasn't among its routes.", "On our structures, mostly of non-metals, VASP's single points repeated 133 of r²SCAN+rVV10's barriers to 0.008 eV on average (1% of their mean size), and 159 reaction energies to 0.012 eV (1%). A finer k-mesh moved such values by under 0.01 eV on average (under 1%), and by 0.17 eV at most.", "Energies are electronic ones, extrapolated to no smearing, with no zero-point, thermal or entropy terms and no spin–orbit coupling. They hold for this slab and coverage, and the slab's size wasn't varied for this case."], "doubts": ["Some of these results are doubtful; see the notes after them."], "reacting_bonds": {"site_and_mechanism": "the molecule's Si atom gives one of its own H atoms to the leaving group, and takes the surface's", "bonds_to_form": ["Si162–Ge11", "Si162–H159", "H163–Si161"], "bonds_to_break": ["Si162–Si161", "Si162–H163", "Ge11–H159"]}, "outcome": "One saddle was found on the path.", "values": [{"quantity": "barrier", "definition": "The energy of the saddle less that of the adsorbed complex. The path itself starts 1.74 eV above the latter, and no barrier between those two was calculated.", "eV": {"r²SCAN+rVV10": 1.89, "CCSD(T) on a cluster": 2.04, "HSE06-D3(BJ)": 1.92, "rev-vdW-DF2": 1.73, "RPBE": 1.58, "ωB97M-V": 1.96}, "agreement": "The slab's 4 methods with dispersion span 0.23 eV, or 12% of r²SCAN+rVV10's value.", "zero_point_term_to_add_eV": {"r²SCAN+rVV10": -0.05}}, {"quantity": "saddle's energy from the gas", "definition": "The energy of the saddle less that of the reactants apart. It's negative where the saddle lies below the gas's level.", "eV": {"r²SCAN+rVV10": 1.43, "CCSD(T) on a cluster": 1.44, "HSE06-D3(BJ)": 1.23, "rev-vdW-DF2": 1.3, "RPBE": 1.99, "ωB97M-V": 1.34}, "agreement": "The slab's 4 methods with dispersion agree on the sign, and span 0.20 eV, or 14% of r²SCAN+rVV10's value. RPBE, without dispersion, has the same sign as r²SCAN+rVV10.", "zero_point_term_to_add_eV": {"r²SCAN+rVV10": -0.02}}, {"quantity": "reverse barrier", "definition": "The energy of the saddle less that of the path's end.", "eV": {"r²SCAN+rVV10": 2.05, "CCSD(T) on a cluster": 2.21, "HSE06-D3(BJ)": 2.1, "rev-vdW-DF2": 1.94, "RPBE": 1.97, "ωB97M-V": 2.11}, "agreement": "The slab's 4 methods with dispersion span 0.17 eV, or 8% of r²SCAN+rVV10's value.", "zero_point_term_to_add_eV": {"r²SCAN+rVV10": -0.05}}, {"quantity": "largest rise", "definition": "Each method's own largest rise from one state to a later one, between the reactants and the products, among the states that it calculated. In r²SCAN+rVV10 it's from the adsorbed complex to the saddle.", "eV": {"r²SCAN+rVV10": 1.89, "CCSD(T) on a cluster": 2.04, "HSE06-D3(BJ)": 1.92, "rev-vdW-DF2": 1.73, "RPBE": 1.99, "ωB97M-V": 1.96}, "agreement": "The slab's 4 methods with dispersion span 0.23 eV, or 12% of r²SCAN+rVV10's value.", "zero_point_term_to_add_eV": {"r²SCAN+rVV10": -0.05}}, {"quantity": "adsorption energy", "definition": "The energy of the adsorbed complex less that of the reactants apart. It's negative where the gas binds, before it reacts. Only places near the reacting sites were searched.", "eV": {"r²SCAN+rVV10": -0.45, "CCSD(T) on a cluster": -0.6, "HSE06-D3(BJ)": -0.69, "rev-vdW-DF2": -0.43, "RPBE": 0.42, "ωB97M-V": -0.61}, "agreement": "The slab's 4 methods with dispersion agree on the sign, and span 0.26 eV, or 58% of r²SCAN+rVV10's value. RPBE, without dispersion, has the opposite sign to r²SCAN+rVV10.", "zero_point_term_to_add_eV": {"r²SCAN+rVV10": 0.04}}, {"quantity": "reaction energy", "definition": "The energy of the products apart less that of the reactants apart. It's negative where the step releases energy. The surface after was relaxed from this path's end, and may not be in its lowest form.", "eV": {"r²SCAN+rVV10": -0.36, "CCSD(T) on a cluster": -0.42, "HSE06-D3(BJ)": -0.44, "rev-vdW-DF2": -0.38, "RPBE": -0.2, "ωB97M-V": -0.41}, "agreement": "The slab's 4 methods with dispersion agree on the sign, and span 0.08 eV, or 22% of r²SCAN+rVV10's value. RPBE, without dispersion, has the same sign as r²SCAN+rVV10.", "zero_point_term_to_add_eV": {"r²SCAN+rVV10": 0.01}}, {"quantity": "reaction energy before anything leaves", "definition": "The energy of the path's end less that of the reactants apart.", "eV": {"r²SCAN+rVV10": -0.62, "CCSD(T) on a cluster": -0.77, "HSE06-D3(BJ)": -0.86, "rev-vdW-DF2": -0.64, "RPBE": 0.02, "ωB97M-V": -0.76}, "agreement": "The slab's 4 methods with dispersion agree on the sign, and span 0.24 eV, or 39% of r²SCAN+rVV10's value.", "zero_point_term_to_add_eV": {"r²SCAN+rVV10": 0.03}}, {"quantity": "desorption energy of what leaves", "definition": "The energy of the products apart less that of the path's end. It includes the surface's relaxation afterwards, and no barrier to it was searched for.", "eV": {"r²SCAN+rVV10": 0.26, "CCSD(T) on a cluster": 0.35, "HSE06-D3(BJ)": 0.42, "rev-vdW-DF2": 0.27, "RPBE": -0.22, "ωB97M-V": 0.35}, "agreement": "The slab's 4 methods with dispersion agree on the sign, and span 0.16 eV, or 62% of r²SCAN+rVV10's value. RPBE, without dispersion, has the opposite sign to r²SCAN+rVV10.", "zero_point_term_to_add_eV": {"r²SCAN+rVV10": -0.02}}], "rate_constants": {"about": "log₁₀ of rates in s⁻¹ over one saddle at one site, by harmonic transition-state theory. Each takes its method's energies, and r²SCAN+rVV10's quantum vibrations of the atoms that the zero-point terms cover, with those under 50 cm⁻¹ raised to that. The spread is that of the methods with dispersion. It isn't the whole error, since tunnelling, other paths, anharmonic motion and the other atoms' entropy are left out. None is given where a barrier is too low for the theory, or from a molecule that the method binds by under 3kT. They haven't been checked against measurements, and aren't rates of growth or etching.", "tables": [{"of": "From the gas over the saddle. It's for a free site and an ideal gas at 1 Torr, and holds while adsorbed molecules mostly desorb again. None is given where they would mostly fill the site.", "rates": [{"celsius": 300, "log10_per_second": {"r²SCAN+rVV10": -11.8, "CCSD(T) on a cluster": -11.9, "HSE06-D3(BJ)": -10.1, "rev-vdW-DF2": -10.6, "RPBE": -16.7, "ωB97M-V": -11.0}, "spread_in_decades": 1.8}, {"celsius": 400, "log10_per_second": {"r²SCAN+rVV10": -9.9, "CCSD(T) on a cluster": -9.9, "HSE06-D3(BJ)": -8.4, "rev-vdW-DF2": -8.9, "RPBE": -14.1, "ωB97M-V": -9.2}, "spread_in_decades": 1.5}, {"celsius": 500, "log10_per_second": {"r²SCAN+rVV10": -8.4, "CCSD(T) on a cluster": -8.5, "HSE06-D3(BJ)": -7.1, "rev-vdW-DF2": -7.5, "RPBE": -12.1, "ωB97M-V": -7.8}, "spread_in_decades": 1.4}]}, {"of": "From the adsorbed complex over the saddle. The molecule can desorb instead, so this doesn't rank gases by how readily they react.", "rates": [{"celsius": 300, "log10_per_second": {"r²SCAN+rVV10": -3.4, "CCSD(T) on a cluster": -4.8, "HSE06-D3(BJ)": -3.7, "rev-vdW-DF2": -2.0, "RPBE": null, "ωB97M-V": -4.0}, "spread_in_decades": 2.8}, {"celsius": 400, "log10_per_second": {"r²SCAN+rVV10": -1.0, "CCSD(T) on a cluster": -2.2, "HSE06-D3(BJ)": -1.2, "rev-vdW-DF2": 0.2, "RPBE": null, "ωB97M-V": -1.5}, "spread_in_decades": 2.4}, {"celsius": 500, "log10_per_second": {"r²SCAN+rVV10": 0.8, "CCSD(T) on a cluster": -0.2, "HSE06-D3(BJ)": 0.6, "rev-vdW-DF2": 1.8, "RPBE": null, "ωB97M-V": 0.3}, "spread_in_decades": 2.0}]}, {"of": "Backwards from the path's end over the saddle. The molecule can desorb instead, so this doesn't rank gases by how readily they react.", "rates": [{"celsius": 300, "log10_per_second": {"r²SCAN+rVV10": -6.2, "CCSD(T) on a cluster": -7.6, "HSE06-D3(BJ)": -6.6, "rev-vdW-DF2": -5.3, "RPBE": null, "ωB97M-V": -6.7}, "spread_in_decades": 2.3}, {"celsius": 400, "log10_per_second": {"r²SCAN+rVV10": -3.6, "CCSD(T) on a cluster": -4.8, "HSE06-D3(BJ)": -3.9, "rev-vdW-DF2": -2.8, "RPBE": null, "ωB97M-V": -4.0}, "spread_in_decades": 2.0}, {"celsius": 500, "log10_per_second": {"r²SCAN+rVV10": -1.7, "CCSD(T) on a cluster": -2.7, "HSE06-D3(BJ)": -2.0, "rev-vdW-DF2": -1.0, "RPBE": null, "ωB97M-V": -2.0}, "spread_in_decades": 1.7}]}]}, "states": {"about": "All of these are r²SCAN+rVV10's, unless a key names another method. An atom's number is its place in the cell, and a bonded neighbour is any atom within about 1.3 times the sum of the covalent radii, which at a saddle can be a mere contact. Energies count from the surface before the step, with any arriving gas far away. An imaginary wavenumber is from DFT's curvature along a direction that the optimiser's model gave, so its size is a lower limit. Stiff vibrations are the harmonic ones above 1300 cm⁻¹, of the atoms around the reacting bonds alone. Bader's charges are left out where their basins were doubtful, and on a slab with covalent bonds between like atoms, where their signs can mislead. Löwdin's are on another scale, and are too positive by the electrons that their orbitals miss, as their mean shows. A slab's gap and edges are those of the whole thin slab at its k-points, surface states and underside included, so they aren't the material's own. Those points omit Γ, so they can overstate even the slab's gap, and serve only to compare states. Where a molecule has no bound empty level, its LUMO is a state of its box. The dipole is the whole cell's, and is positive where its positive end is on top.", "in_order": [{"state": "the surface before the step", "is": "a minimum", "lengths_Å": {"Ge11–H159": 1.54}, "stiff_vibrations_per_cm": [2048, 2054], "bonded_neighbours_Å": {"Ge11": "H159 1.54, Ge23 2.45, Ge27 2.45, Ge12 2.50", "H159": "Ge11 1.54"}, "loewdin_charges_e": {"Ge11": 0.1, "H159": -0.02, "mean of all atoms": 0.03}, "gap_eV": {"r²SCAN+rVV10": 1.78, "HSE06-D3(BJ)": 2.17}, "band_edges_from_the_vacuum_eV": {"r²SCAN+rVV10": {"highest_filled": -5.12, "lowest_empty": -3.34}, "HSE06-D3(BJ)": {"highest_filled": -5.29, "lowest_empty": -3.12}}, "dipole_e_Å": 0.2}, {"state": "the arriving gas", "is": "a molecule of Si₃H₈", "lengths_Å": {"H163–Si161": 3.19, "Si162–Si161": 2.34, "Si162–H163": 1.48}, "stiff_vibrations_per_cm": [2191, 2198, 2209, 2213, 2217, 2218, 2220, 2222], "bonded_neighbours_Å": {"Si161": "H171 1.49, H170 1.49, Si162 2.34, Si166 2.34", "Si162": "H163 1.48, H165 1.49, H164 1.49, Si161 2.34", "H163": "Si162 1.48"}, "loewdin_charges_e": {"Si161": 0.24, "Si162": 0.4, "H163": -0.06, "mean of all atoms": 0.05}, "homo_lumo_gap_eV": {"r²SCAN+rVV10": 6.35, "HSE06-D3(BJ)": 6.88}}, {"state": "the adsorbed complex", "is": "a minimum off the path, the lowest that was found with the gas whole, which may lie at another site", "energy_eV": -0.45, "lengths_Å": {"H163–Si161": 3.15, "Si162–Si161": 2.34, "Si162–H163": 1.49, "Si166–H159": 2.76, "Si161–H159": 2.83}, "bonded_neighbours_Å": {"H159": "Ge11 1.54", "Si161": "H170 1.49, H171 1.49, Si162 2.34, Si166 2.35", "Si162": "H165 1.49, H164 1.49, H163 1.49, Si161 2.34", "H163": "Si162 1.49", "Si166": "H167 1.49, H169 1.49, H168 1.49, Si161 2.35"}, "loewdin_charges_e": {"H159": -0.05, "Si161": 0.21, "Si162": 0.39, "H163": -0.06, "Si166": 0.38, "mean of all atoms": 0.03}, "gap_eV": {"r²SCAN+rVV10": 1.78, "HSE06-D3(BJ)": 2.17}, "dipole_e_Å": 0.16}, {"state": "the path's start", "is": "a minimum", "energy_eV": 1.29, "lengths_Å": {"Si162–Ge11": 4.17, "Si162–H159": 3.27, "H163–Si161": 2.03, "Si162–Si161": 2.5, "Si162–H163": 1.52, "Ge11–H159": 1.54}}, {"state": "the saddle", "is": "a saddle", "energy_eV": 1.43, "lengths_Å": {"Si162–Ge11": 3.42, "Si162–H159": 2.18, "H163–Si161": 1.61, "Si162–Si161": 2.85, "Si162–H163": 1.68, "Ge11–H159": 1.58}, "angles_deg": {"Si161–Si162–Ge11": 132, "H163–Si162–Ge11": 160, "H159–Ge11–Si162": 29, "Si161–Si162–H159": 152, "H163–Si162–H159": 178, "Ge11–H159–Si162": 131, "Si162–Si161–H163": 31, "Si162–H163–Si161": 120}, "imaginary_wavenumber_per_cm": 72, "bonded_neighbours_Å": {"Ge11": "H159 1.58, Ge23 2.45, Ge27 2.45, Ge12 2.49", "H159": "Ge11 1.58", "Si161": "H171 1.48, H170 1.49, H163 1.61, Si166 2.33, Si162 2.85", "Si162": "H164 1.51, H165 1.52, H163 1.68, Si161 2.85", "H163": "Si161 1.61, Si162 1.68"}, "loewdin_charges_e": {"Ge11": 0.12, "H159": -0.04, "Si161": 0.48, "Si162": 0.12, "H163": -0.05, "mean of all atoms": 0.03}, "gap_eV": {"r²SCAN+rVV10": 1.78, "HSE06-D3(BJ)": 2.17}, "dipole_e_Å": 0.2}, {"state": "the path's end", "is": "a minimum", "energy_eV": -0.62, "lengths_Å": {"Si162–Ge11": 2.37, "Si162–H159": 1.49, "H163–Si161": 1.48, "Si162–Si161": 4.64, "Si162–H163": 3.42, "Ge11–H159": 3.17}, "bonded_neighbours_Å": {"Ge11": "Si162 2.37, Ge27 2.45, Ge23 2.45, Ge12 2.50", "H159": "Si162 1.49", "Si161": "H163 1.48, H171 1.48, H170 1.49, Si166 2.34", "Si162": "H165 1.49, H164 1.49, H159 1.49, Ge11 2.37", "H163": "Si161 1.48"}, "loewdin_charges_e": {"Ge11": -0.03, "H159": -0.07, "Si161": 0.39, "Si162": 0.43, "H163": -0.08, "mean of all atoms": 0.03}, "gap_eV": {"r²SCAN+rVV10": 1.77, "HSE06-D3(BJ)": 2.17}, "dipole_e_Å": 0.21}, {"state": "the surface after the step", "is": "a minimum", "lengths_Å": {"Si162–Ge11": 2.37, "Si162–H159": 1.49, "Ge11–H159": 3.19}, "stiff_vibrations_per_cm": [2043, 2202, 2213, 2216], "bonded_neighbours_Å": {"Ge11": "Si162 2.37, Ge27 2.45, Ge23 2.45, Ge12 2.50", "H159": "Si162 1.49", "Si162": "H165 1.48, H164 1.49, H159 1.49, Ge11 2.37"}, "loewdin_charges_e": {"Ge11": -0.03, "H159": -0.07, "Si162": 0.44, "mean of all atoms": 0.03}, "gap_eV": {"r²SCAN+rVV10": 1.78, "HSE06-D3(BJ)": 2.17}, "band_edges_from_the_vacuum_eV": {"r²SCAN+rVV10": {"highest_filled": -5.11, "lowest_empty": -3.33}, "HSE06-D3(BJ)": {"highest_filled": -5.29, "lowest_empty": -3.12}}, "dipole_e_Å": 0.2}, {"state": "the leaving gas", "is": "a molecule of Si₂H₆", "lengths_Å": {"H163–Si161": 1.48}, "stiff_vibrations_per_cm": [2208, 2215, 2215, 2217, 2225, 2226], "bonded_neighbours_Å": {"Si161": "H163 1.48, H171 1.48, H170 1.48, Si166 2.33", "H163": "Si161 1.48"}, "loewdin_charges_e": {"Si161": 0.4, "H163": -0.07, "mean of all atoms": 0.05}, "homo_lumo_gap_eV": {"r²SCAN+rVV10": 7.19, "HSE06-D3(BJ)": 7.48}}]}, "structures": {"about": "Positions in Å of the reacting groups and the atoms that hold them, with the vacuum along +z. The slab is periodic in its plane, so two bonded atoms may be printed a cell apart. The minima and saddles are r²SCAN+rVV10's.", "the path's start": "Ge11 8.74 8.01 15.33; Ge12 11.23 8.01 15.33; Ge23 8.12 6.00 14.08; Ge27 8.12 10.01 14.06; H159 8.20 8.02 16.77; Si161 12.33 5.52 19.44; Si162 10.06 6.45 18.96; H163 10.39 5.42 20.03; H164 11.13 7.46 19.33; H165 10.77 5.77 17.81; Si166 14.02 6.44 18.10; H167 15.35 5.95 18.55; H168 13.85 6.09 16.66; H169 13.99 7.92 18.23; H170 12.69 5.81 20.86; H171 12.32 4.04 19.28", "the saddle": "Ge11 8.79 8.00 15.32; Ge12 11.28 8.03 15.30; Ge23 8.12 5.99 14.09; Ge27 8.11 10.01 14.08; H159 8.32 7.92 16.83; Si161 11.19 5.28 19.76; Si162 9.12 6.80 18.51; H163 9.70 5.90 19.80; H164 10.20 7.85 18.70; H165 9.93 5.95 17.54; Si166 13.11 6.24 18.84; H167 14.28 5.55 19.45; H168 13.16 6.06 17.37; H169 13.16 7.68 19.18; H170 11.34 5.24 21.24; H171 10.92 3.91 19.27", "the path's end": "Ge11 8.74 8.00 15.35; Ge12 11.24 8.01 15.32; Ge23 8.12 6.01 14.07; Ge27 8.12 10.00 14.06; H159 6.36 8.21 17.43; Si161 11.67 6.18 19.37; Si162 7.83 8.02 17.54; H163 10.83 7.35 19.05; H164 8.40 9.14 18.34; H165 8.10 6.74 18.24; Si166 13.76 6.34 18.31; H167 14.71 5.37 18.91; H168 13.69 6.08 16.85; H169 14.29 7.71 18.52; H170 11.89 6.15 20.84; H171 10.94 4.95 18.97"}, "notes_on_the_results": {"doubts": ["The path's start lies 1.74 eV above the adsorbed complex. No path up to it was converged, so a higher saddle may lie there. Or a much easier way may start from that complex."]}, "run_times": ["relaxations with the learned potential PET-MAD and D3(BJ) (160 atoms): 31 s on 8 vCPUs (AMD EPYC).", "search for the step's paths with the learned potential PET-MAD and D3(BJ) (171 atoms): 9,086 s on 16 vCPUs (AMD EPYC).", "r²SCAN+rVV10 relaxation in our DFT code, with the learned potential PET-MAD choosing the steps, 5 runs (160 to 171 atoms): 102 to 398 s each on 16 vCPUs (AMD EPYC, Intel Xeon, Intel Xeon 6975P-C).", "r²SCAN+rVV10 single point in our DFT code, with a search for lower electronic states, 8 runs (160 to 171 atoms): 247 to 806 s each on 16 vCPUs (AMD EPYC, Intel Xeon, Intel Xeon 6975P-C).", "r²SCAN+rVV10 relaxation of a molecule in our DFT code, with the learned potential PET-MAD choosing the steps, 2 runs (8 to 11 atoms): 22 to 88 s each on 8 vCPUs (AMD EPYC, Intel Xeon).", "r²SCAN+rVV10 single point of a molecule in our DFT code, with a search for lower electronic states, 2 runs (8 to 11 atoms): 31 to 36 s each on 8 vCPUs (AMD EPYC, Intel Xeon).", "r²SCAN+rVV10 search for saddles and their ends in our DFT code, with the learned potential PET-MAD choosing the steps (171 atoms): 6,387 s on 16 vCPUs (Intel Xeon).", "rev-vdW-DF2 single point of a molecule in our DFT code, with a search for lower electronic states, 2 runs (8 to 11 atoms): 13 to 17 s each on 8 vCPUs (AMD EPYC).", "RPBE single point of a molecule in our DFT code, with a search for lower electronic states, 2 runs (8 to 11 atoms): 8 to 10 s each on 8 vCPUs (AMD EPYC).", "HSE06-D3(BJ) single point of a molecule in our DFT code, with a search for lower electronic states, 2 runs (8 to 11 atoms): 28 to 71 s each on 8 vCPUs (AMD EPYC, Intel Xeon).", "ωB97M-V single point of a molecule in our DFT code, with a search for lower electronic states, 2 runs (8 to 11 atoms): 118 to 290 s each on 8 vCPUs (Intel Xeon).", "rev-vdW-DF2 single point in our DFT code, with a search for lower electronic states (160 atoms): 142 s on 16 vCPUs (AMD EPYC).", "RPBE single point in our DFT code, with a search for lower electronic states (160 atoms): 141 s on 16 vCPUs (AMD EPYC).", "HSE06-D3(BJ) single point in our DFT code, with a search for lower electronic states (160 atoms): 40 s on one H200.", "ωB97M-V single point in our DFT code, with a search for lower electronic states (160 atoms): 113 s on one H200.", "rev-vdW-DF2 single points on 4 structures in our DFT code, with a search for lower electronic states (171 atoms): 715 s on 16 vCPUs (AMD EPYC).", "RPBE single points on 4 structures in our DFT code, with a search for lower electronic states (171 atoms): 829 s on 16 vCPUs (AMD EPYC).", "a run of our DFT code that needed more memory, 2 runs (163 atoms): 1,231 to 1,890 s each on 16 vCPUs (AMD EPYC 9755).", "HSE06-D3(BJ) single points on 4 structures in our DFT code, with a search for lower electronic states (171 atoms): 9,467 s on 32 vCPUs (AMD EPYC 9755).", "ωB97M-V single points on 4 structures in our DFT code, with a search for lower electronic states (171 atoms): 25,468 s on 32 vCPUs (Intel Xeon).", "r²SCAN+rVV10 force constants by finite differences in our DFT code, 5 runs (160 to 171 atoms): 910 to 6,394 s each on 16 vCPUs (AMD EPYC, Intel Xeon, Intel Xeon 6975P-C).", "r²SCAN+rVV10 force constants by finite differences in our DFT code, 2 runs (8 to 11 atoms): 138 to 328 s each on 8 vCPUs (AMD EPYC).", "single points of a molecule or a capped cluster in HSE06-D3(BJ), ωB97M-V, r²SCAN+rVV10, in a triple-zeta basis, in our DFT code, 7 runs (8 to 25 atoms): 4 to 27 s each on 8 vCPUs (AMD EPYC).", "CCSD(T) of a molecule or a capped cluster in a triple-zeta basis, with MP2 in a quadruple-zeta one, in our DFT code, 2 runs (14 to 17 atoms): 45 to 374 s each on 16 vCPUs (AMD EPYC, Intel Xeon).", "CCSD(T) of a molecule or a capped cluster in a triple-zeta basis, with MP2 in a quadruple-zeta one, in our DFT code, 2 runs (8 to 11 atoms): 7 to 20 s each on 8 vCPUs (AMD EPYC).", "CCSD(T) of a molecule or a capped cluster in a triple-zeta basis, with MP2 in a quadruple-zeta one, in our DFT code, 3 runs (25 atoms): 94 to 135 s each on 32 vCPUs (Intel Xeon)."]}